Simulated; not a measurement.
{"formula": "K2RuOsP2", "space_group": "P-4m2", "property": "band gap", "method": {"name": "HSE06, without phonons or spin–orbit coupling, but for the values that name the coupling", "program": "dft", "known_error": "In our tests HSE06 closed several narrow gaps, of up to 0.3 eV, and an optical one of 0.75 eV. A zero can also be false where the real crystal has a lower symmetry."}, "values": {"band_gap_eV": 0.0, "band_gap_with_spin_orbit_eV": 0.0}, "structure": {"cell": {"a": 4.016, "c": 10.102}, "sites": [["K", "2g", 0, 0.5, 0.2846], ["Ru", "1a", 0, 0, 0], ["Os", "1b", 0.5, 0.5, 0], ["P", "2g", 0, 0.5, 0.8846]], "relaxed_in": "r²SCAN+rVV10", "starting_structure": "a calculated one from the Open Quantum Materials Database"}, "ground_state": {"method": "r²SCAN+rVV10", "program": "dft", "energy_above_hull_meV_per_atom": 0, "band_gap_eV": 0.0, "band_gap_with_spin_orbit_eV": 0.0, "magnetic_order": "none"}, "notes_on_the_results": {"notes": ["When HSE06 is made self-consistent with spin–orbit coupling, there is still no gap."]}, "run_times": {"this_property": ["HSE06 single point with band energies (6 atoms, 147 k-points, bands at 6 k-points): 30 s on 16 vCPUs (Intel Xeon).", "r²SCAN+SOC single point with band energies (6 atoms, 192 k-points, with a search for the band edges over many further k-points): 10 s on 16 vCPUs (Intel Xeon).", "HSE06+SOC single point with band energies (6 atoms, 147 k-points, bands at 2 k-points): 3.3 min on 16 vCPUs (Intel Xeon).", "r²SCAN single point, 2 runs (6 atoms): 4 s (64 k-points) and 7 s (576 k-points) on 4 vCPUs (AMD EPYC).", "r²SCAN single point with band energies (6 atoms, 294 k-points, bands at 148 k-points): 10 s on 4 vCPUs (AMD EPYC).", "Together these used 65 vCPU-minutes."]}}